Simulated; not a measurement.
{"formula": "CaMnAs2O7", "space_group": "P2_1/c", "property": "magnetic ground state among collinear orders", "method": {"name": "r²SCAN+U (U = 1.7 eV on Mn)", "program": "dft", "known_error": "On oxides and halides with a U in our tests, it told rightly whether a magnet has a net moment or is an antiferromagnet in 158 of 184, missed measured ordered moments by 0.3 μB on average, and gave an order to 10 of 11 that really have none. Its competing phases and elements may have used any of our builds. Put on one zero, their energies agreed within 0.13 meV per atom in nine of ten, but about one magnetic run in fifty ended in another state."}, "notes": ["The moments are spins alone, and a site's is that within a sphere whose radius is about 0.4 of its atom's shortest bond.", "In our tests on oxides of divalent Mn or Ni, the gap in r²SCAN with a U was mostly too narrow, by up to 1.8 eV."], "caution": "Some of these results are doubtful; see the notes after them.", "values": {"magnetic_order": "antiferromagnetic", "kind_of_order_is_decided_in_this_method": true, "net_moment_μB_per_formula_unit": 0.0, "site_moments_μB": {"Mn": [4.14, -4.14]}, "list_of_orders": [{"order": "the ground state's order (spins opposed in none of the Mn–Mn pairs at 4.75 Å, none at 5.31 Å and all at 5.55 Å)", "energy_meV_per_magnetic_atom": -3.3}, {"order": "spins opposed in all of the Mn–Mn pairs at 4.75 Å, all at 5.31 Å and all at 5.55 Å", "energy_meV_per_magnetic_atom": -2.7}, {"order": "spins opposed in none of the Mn–Mn pairs at 4.75 Å, half at 5.31 Å and all at 5.55 Å", "energy_meV_per_magnetic_atom": -2.2}, {"order": "spins opposed in all of the Mn–Mn pairs at 4.75 Å, half at 5.31 Å and all at 5.55 Å", "energy_meV_per_magnetic_atom": -2.2}, {"order": "parallel spins", "energy_meV_per_magnetic_atom": 0}]}, "structure": {"cell": {"a": 7.53, "b": 9.101, "c": 9.624, "beta": 112.33}, "sites": [["Ca", "4e", 0.2391, 0.0662, 0.0905], ["Mn", "4e", 0.3042, 0.0591, 0.6865], ["As", "4e", 0.0707, 0.7357, 0.7582], ["As", "4e", 0.4723, 0.7111, 0.0385], ["O", "4e", 0.0473, 0.6235, 0.6151], ["O", "4e", 0.1284, 0.2373, 0.7029], ["O", "4e", 0.1509, 0.5961, 0.2497], ["O", "4e", 0.2434, 0.6513, 0.9192], ["O", "4e", 0.3761, 0.214, 0.551], ["O", "4e", 0.4647, 0.6194, 0.6042], ["O", "4e", 0.4808, 0.0814, 0.33]], "relaxed_in": "r²SCAN+U (U = 1.7 eV on Mn)", "starting_structure": "a calculated one from the Materials Project"}, "ground_state": {"method": "r²SCAN+U", "program": "dft", "energy_above_hull_meV_per_atom": 6}, "notes_on_the_results": {"notes": ["By their coarse meshes of k-points, the list's energies can be several meV off.", "Spins are parallel out to 5.31 Å, and opposed in all of the Mn–Mn pairs at 5.55 Å and in all at 5.72 Å. The spins form (102) layers 1.1 to 2.1 Å apart, two up and two down.", "This is the lowest state found from 13 collinear starts. The list's distances and energies, per Mn, are from rougher runs with fewer k-points, on the structure relaxed from parallel spins. With the full k-points, and relaxed only where that promised a gain, this state lies 3.3 meV per Mn below parallel spins. Relaxing this order promised next to no gain, so its structure is the one to which the parallel start relaxed. In rougher runs, whose k-points may differ, another magnetic order lies only 1.8 meV per Mn above the one that is given, and has a gap in r²SCAN+U that is about 0.3 eV narrower. The list leaves out further states, from −2.0 up."]}}